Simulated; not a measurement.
{"formula": "Pm7AgCl12", "space_group": "R-3", "property": "relaxed structure and formation energy", "method": {"name": "r²SCAN+rVV10", "program": "our DFT code", "known_error": "On compounds with a large volume per atom in our tests, it missed measured formation enthalpies by 0.06 eV per atom and volumes by 1.7% on average. Its competing phases and elements may have used any of our builds. Put on one zero, their energies agreed within 0.13 meV per atom in nine of ten, but about one magnetic run in fifty ended in another state."}, "notes": ["The hull is built from a list of measured and predicted phases of these elements, in the same method. Most of those were relaxed by a learned potential and then loosely by DFT, which in a few left the potential's cell as it was.", "The density takes Pm's mass number as 145.", "The states at the Fermi level are averaged over about 0.1 eV.", "A label such as Pm1 counts that element's sites, in the structure's order.", "The formation energy is relative to fcc Ag, double hcp Pm and Cl₂ molecules.", "Our list of phases has no other structure of this formula, so none was compared.", "Pm is calculated as trivalent, with its 4f electrons held in the core, so their moment and levels are left out. Its PAW file is pslibrary's, regenerated with an added f projector that was set by agreement with VASP.", "Promethium has no stable isotope, so this crystal is radioactive.", "r²SCAN+rVV10 can give a metal moments that are too large, or that the real one lacks, and can choose the wrong order."], "caution": "Some of these results are doubtful; see the notes after them.", "structure": {"cell": {"a": 14.974, "c": 8.626}, "sites": [["Pm", "3a", 0, 0, 0], ["Pm", "18f", 0.0442, 0.1738, 0.3039], ["Ag", "3b", 0, 0, 0.5], ["Cl", "18f", 0.0384, 0.591, 0.1612], ["Cl", "18f", 0.049, 0.1921, 0.8532]], "relaxed_in": "r²SCAN+rVV10", "before_relaxation": {"source": "a guess, made by putting other elements into a known structure and scaling its cell", "space_group": "R-3", "cell": {"a": 14.732, "c": 9.693}, "sites": [["Pm", "3a", 0, 0, 0], ["Pm", "18f", 0.0438, 0.1662, 0.3382], ["Ag", "3b", 0, 0, 0.5], ["Cl", "18f", 0.0276, 0.5864, 0.1626], ["Cl", "18f", 0.0488, 0.1837, 0.8444]]}}, "values": {"formation_energy_eV_per_atom": -2.158, "energy_above_hull_meV_per_atom": 93, "band_gap_eV": 0.0, "states_at_fermi_level_per_eV_per_atom": 0.29, "unenhanced_sommerfeld_coefficient_mJ_per_K2_per_mol_of_atoms": 0.67, "density_g_per_cm3": 4.6, "volume_Å3_per_atom": 27.92, "magnetic_order_without_4f_moments": "ferromagnetic", "kind_of_order_is_decided_in_this_method": false, "net_moment_without_4f_moments_μB_per_formula_unit": 2.71, "dimensions_of_bonding": 3, "is_polar": false, "nearest_neighbours_Å": {"Pm–Cl": 2.82, "Ag–Pm": 2.89}, "neighbours": {"Pm1": "6 Cl at 2.88 Å and 6 Pm at 3.52 Å [PmCl₆ octahedron, angles 78 to 102°]", "Pm2": "5 Cl (3 at 2.82, 1 at 2.84 and 1 at 2.85 Å), 1 Ag at 2.89 Å and 1 Pm at 3.52 Å", "Ag": "6 Pm at 2.89 Å [octahedron]", "Cl1": "3 Pm (1 at 2.82, 1 at 2.84 and 1 at 2.85 Å)", "Cl2": "3 Pm (2 at 2.82 and 1 at 2.88 Å)"}, "lowest_mixture_of_other_formulas": [{"formula": "Pm2Cl3", "space_group": "C2/m", "share_of_atoms": 0.5, "formation_energy_eV_per_atom": -2.243, "structure_is_by_analogy": true}, {"formula": "PmCl3", "space_group": "P6_3/m", "share_of_atoms": 0.4, "formation_energy_eV_per_atom": -2.756, "structure_is_by_analogy": true}, {"formula": "PmAg", "space_group": "Pm-3m", "share_of_atoms": 0.1, "formation_energy_eV_per_atom": -0.281, "structure_is_by_analogy": true}], "energy_above_that_mixture_meV_per_atom": 93}, "notes_on_the_results": {"notes": ["DFT reaches this structure both by itself and after a learned potential has taken the relaxation's first steps. No distortion of lower symmetry was looked for, except any that an order of spins or orbitals brings, so the crystal may be unstable against one.", "Its only moments lie outside the 4f shells of Pm. The real crystal's order would be set by the 4f moments, which are left out.", "Through its 6 Cl, Pm1 shares edges with 6 Pm. Through its 5 Cl, Pm2 shares edges with 2 Pm, and corners with 6 Pm (Pm–Cl–Pm 92 to 165°). That count leaves out Ag.", "Holding 4f in the core leaves false steps in formation energy from one lanthanide to the next. The energy above the hull mostly cancels these steps. A frozen 4f shell overstates the lanthanides' contraction. Going by its neighbours Nd and Sm, Pm is probably divalent in salts such as its diiodide, but is held trivalent here. This crystal's salt-forming anions can't take three electrons from each Pm, so it may really hold Pm²⁺, with another gap, volume and energy, or lie above a mixture that does.", "The magnetic order is undecided, since the lowest states are too close to rank with confidence."]}, "run_times": {"relaxation_and_ground_state": ["The learned potential PET-OMat, first guess at the structure, which DFT may not use (20 atoms): 12 s on 4 vCPUs (AMD EPYC).", "Our DFT code, r²SCAN+rVV10 single point, 19 runs (spin-polarised): from 6 s (20 atoms, 32 k-points, light settings) to 14 min (80 atoms, 56 k-points) on 16 vCPUs, summing to 28 min.", "Our DFT code, r²SCAN+rVV10 single point (20 atoms, 32 k-points, light settings): 9 s on 4 vCPUs (AMD EPYC).", "Our DFT code, r²SCAN+rVV10 relaxation, 4 runs (spin-polarised): from 19 s (20 atoms, 3×3×3 k-mesh, 2 steps) to 2.5 min (40 atoms, 40 k-points, 5 steps) on 16 vCPUs, summing to 3.7 min.", "Our DFT code, r²SCAN+rVV10 single point, out of memory (80 atoms, 45 k-points, spin-polarised): 1 s on 32 vCPUs (AMD EPYC).", "Our DFT code, r²SCAN+rVV10 single point with band energies (20 atoms, 224 k-points, bands at 89 k-points, spin-polarised): 75 s on 16 vCPUs (Intel Xeon).", "Together these used 8.7 vCPU-hours."]}}